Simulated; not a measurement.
{"formula": "Ca3Ce2ZrN6", "space_group": "C2/m", "property": "band gap", "method": {"name": "HSE06, without phonons or spin–orbit coupling, but for the values that name the coupling", "program": "dft", "known_error": "In our three tests on gaps that end in an empty f level, HSE06 without spin–orbit coupling lay 0 to 1.1 eV above the measured optical gap."}, "notes": ["Coordinates of k are in the reciprocal axes of the conventional cell."], "values": {"band_gap_eV": 2.21, "gap_type": "direct", "valence_top_at": "zone-boundary point k = (0, 1, 0)", "conduction_bottom_at": "zone-boundary point k = (0, 1, 0)", "least_direct_gap_eV": 2.21, "band_gap_with_spin_orbit_eV": 2.16}, "structure": {"cell": {"a": 6.028, "b": 10.447, "c": 6.002, "beta": 109.53}, "sites": [["Ca", "2a", 0, 0, 0], ["Ca", "4g", 0, 0.337, 0], ["Ce", "4h", 0, 0.167, 0.5], ["Zr", "2d", 0, 0.5, 0.5], ["N", "4i", 0.2535, 0, 0.7178], ["N", "8j", 0.2325, 0.3406, 0.7197]], "relaxed_in": "r²SCAN", "starting_structure": "a calculated one from the Alexandria database"}, "ground_state": {"method": "r²SCAN", "program": "dft", "energy_above_hull_meV_per_atom": 9, "band_gap_eV": 1.58, "magnetic_order": "none"}, "notes_on_the_results": {"notes": ["The gap with spin–orbit coupling is HSE06's, less the 0.05 eV that the coupling takes from the gap in r²SCAN on this structure."]}, "run_times": {"this_property": ["HSE06 single point with band energies (12 atoms, 4×4×4 k-mesh, bands at 2 k-points): 77 s on 16 vCPUs (Intel Xeon).", "r²SCAN+SOC single point with band energies (12 atoms, 60 k-points, with a search for the band edges over many further k-points): 19 s on 16 vCPUs (Intel Xeon).", "Together these used 26 vCPU-minutes.", "Of these, the runs added for a study of the band edges with spin–orbit coupling (methods run: r²SCAN+SOC) used 5.1 vCPU-minutes.", "A calculation may also rest on runs that weren't added for it."]}}